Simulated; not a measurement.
{"formula": "ZnSbAsO6", "space_group": "P-31c", "property": "surface energy and band edges", "of": {"face": "(1 0 -1 2)", "termination": "2 O, with O at 0.26 Å beneath it as cut"}, "method": {"name": "r²SCAN on a slab, with HSE06 for the band edges that are marked so", "program": "dft", "known_error": "In our tests on ten faces, ionisation energies were on average 0.4 eV off in HSE06 and 0.8 in r²SCAN, and up to 1.1 and 1.7 too low (MgO), and seven faces' affinities 0.3 and 0.4 eV off on average, and up to 0.9 and 1.2; the surface energy is untested."}, "notes": ["The band edges are the crystal's own, and leave out the face's states in the gap.", "The cut breaks 6.4 Zn–O (2.16 Å), 3.2 As–O (1.84 Å) and 3.2 Sb–O (1.98 Å) bonds per nm², for the two new faces together.", "The slab is bare and stoichiometric. A learned potential (PET-OMat) chose its cut and starting positions, from which r²SCAN relaxed it, with its middle held. A reconstruction may have been missed.", "The values leave out spin–orbit coupling.", "The remaining notes are on the crystal's structure and ground state.", "The gap in r²SCAN is typically 20 to 30% too narrow, by our tests."], "values": {"surface_energy_J_per_m2": 0.94, "ionisation_energy_eV": 8.42, "electron_affinity_eV": 5.83, "ionisation_energy_hse06_eV": 9.35, "electron_affinity_hse06_eV": 5.52, "gap_at_face_eV": 1.97, "filled_surface_states_above_valence_top_eV": 0.61, "tensile_surface_stress_averaged_over_directions_N_per_m": -0.2, "outer_atoms_move_out_from_slab_middle_A": {"O": 0.0}}, "structure": {"cell": {"a": 4.994, "c": 8.97}, "sites": [["Zn", "2b", 0, 0, 0], ["Sb", "2c", "1/3", "2/3", 0.25], ["As", "2d", "2/3", "1/3", 0.25], ["O", "12i", 0.0215, 0.3685, 0.6347]], "relaxed_in": "r²SCAN", "starting_structure": "a calculated one from the Alexandria database", "slab": {"atoms": 108, "thickness_A": 18.7, "surface_cell": {"a": 4.99, "b": 12.46, "gamma": 90.0}}}, "ground_state": {"method": "r²SCAN", "program": "dft", "energy_above_hull_meV_per_atom": 53, "magnetic_order": "none"}, "run_times": {"this_property": ["The learned potential PET-OMat, first guess at the structure, which DFT may not use (18 atoms): 8 s on 4 vCPUs (Intel Xeon).", "The learned potential PET-OMat, screening and relaxations of candidate slabs, 3 runs (at most 128 atoms): from 1.9 min (1 face) to 13 min (14 faces) on 16 vCPUs (Intel Xeon), summing to 17 min.", "r²SCAN relaxation in a fixed cell, 6 runs (8 k-points, cell with vacuum): from 40 s (72 atoms, 6 steps) to 5.9 min (144 atoms, 7 steps) on 16 vCPUs, summing to 11 min.", "r²SCAN single point, 11 runs: from 9 s (72 atoms, 6 k-points, cell with vacuum) to 2.2 min (144 atoms, 10 k-points, cell with vacuum) on 16 vCPUs, summing to 8.9 min.", "r²SCAN single point, 2 runs (18 atoms): 21 s (100 k-points) and 24 s (80 k-points) on 4 vCPUs (Intel Xeon).", "r²SCAN single point with band energies, 3 runs (cell with vacuum): from 82 s (108 atoms, 10 k-points, bands at 22 k-points) to 9.1 min (144 atoms, 10 k-points, bands at 22 k-points) on 16 vCPUs, summing to 12 min.", "r²SCAN single point with band energies, 2 runs (18 atoms, bands at 1 k-point): 10 s (48 k-points) and 11 s (75 k-points) on 4 vCPUs (Intel Xeon).", "HSE06 single point with band energies (18 atoms, 75 k-points, bands at 2 k-points): 38 s on 16 vCPUs (Intel Xeon).", "HSE06 single point, 3 runs (cell with vacuum): from 2.0 min (72 atoms, 3 k-points) to 3.8 min (72 atoms, 6 k-points) on 16 vCPUs (Intel Xeon), summing to 8.4 min.", "Together these used 16 vCPU-hours.", "These runs were for 3 cuts of its faces together."]}}